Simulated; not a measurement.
{"formula": "ScHf2Rh", "space_group": "Immm", "property": "optical response and colour of a metal", "method": {"name": "r²SCAN", "program": "dft", "known_error": "In our tests on 21 metals, its reflectance near 633 nm missed the measured one by 4 percentage points in the median, but by 19 to 28 in copper, TiN and AuAl₂, and in an earlier test by 38 in VN."}, "notes": ["The spectrum is that of independent particles, without local fields or spin–orbit coupling. The free electrons' damping isn't calculated, but taken as 0.1 eV. The transitions between bands are smeared by 0.1 eV, and their lifetimes, which would smooth peaks and dips, are left out.", "A reflectance is a flat surface's at normal incidence, and the colour is that of its mirror reflection in daylight. They and ε are means over polarisations. The film is free-standing and has that mean ε, and the sunlight is AM1.5G. The sphere is far smaller than the wavelength, and a value for a range is a mean over photon energy.", "The lowest plasmon is taken as the first energy at which ε₁ rises through zero with an ε₂ under 2, or under 5 if that zero is sharp. The strongest peak of energy loss can lie far higher. Over 8 eV ε₁ often grazes zero, so the plasmon can be many eV wide, and another zero could have counted. Its energy hasn't been tested against measurement."], "values": {"unscreened_plasma_energy_of_free_electrons_eV": 4.21, "least_unscreened_plasma_energy_over_polarisations_eV": 3.52, "polarisation_of_plasmon_and_onset": "along a", "lowest_plasmon_eV": 14.64, "interband_onset_eV": null, "reflectance_percent": {"450 nm": 48, "550 nm": 55, "633 nm": 57, "650 nm": 57}, "permittivity_at_633_nm": {"ε1": -2.2, "ε2": 21}, "interband_ε2": {"0.5 eV": 65, "0.75 eV": 43, "1 eV": 39, "1.25 eV": 29, "1.5 eV": 23, "2 eV": 20, "3 eV": 12, "5 eV": 11}, "plasmonic_quality_−ε1/ε2_at_633_nm": 0.11, "colour_CIELAB": {"L*": 79, "a*": 0, "b*": 6, "C*": 6}, "sunlight_absorbed_by_an_opaque_piece_percent": 41, "daylight_through_a_10_nm_film_percent": 25, "width_of_hyperbolic_range_eV": 0.0, "absorption_of_a_small_sphere_in_water_um2_per_um3": {"400 to 700 nm": 17, "700 to 1350 nm": 5.2}, "mean_interband_ε2_from_800_to_2500_nm": 37}, "structure": {"cell": {"a": 3.344, "b": 4.843, "c": 9.826}, "sites": [["Sc", "2a", 0, 0, 0], ["Hf", "4j", 0.5, 0, 0.2845], ["Rh", "2c", 0.5, 0.5, 0]], "relaxed_in": "r²SCAN", "starting_structure": "a calculated one from the Alexandria database"}, "ground_state": {"method": "r²SCAN", "program": "dft", "energy_above_hull_meV_per_atom": 70, "magnetic_order": "none"}, "notes_on_the_results": {"notes": ["The free electrons' plasma energy is 4.21 eV (5.3 along a, 3.5 along b and 3.5 along c). The plasmon is given for light polarised along a, where the crystal conducts best. That polarisation's ε₁ first rises through zero at 1.94 eV, but with an ε₂ of 13 that is too damped to count as a plasmon. The lowest zero that is sharp, or has little loss, is the plasmon at 14.64 eV.", "Up to 8 eV, the mean ε₂ of the transitions between bands has a local peak of 13 at 4.2 eV. For light polarised along a, the ε₂ of the transitions between bands is already over 1 at 0.3 eV, the lowest energy that is looked at, so no onset is given. A clear window, in which it stays under 1 just above the plasmon, is looked for only where the plasmon lies under 5 eV.", "At 633 nm, by axis, ε is 0.24 + 13i along a, −12 + 22i along b and 5.3 + 27i along c. Depending on the polarisation, it reflects 47% along a, 67% along b and 56% along c, a contrast of 21 points by the unrounded values.", "The absorption of a small sphere of it in water has no strong, clear peak between 0.5 and 5 eV, but rises to 50 μm² per μm³ by 5 eV. The sphere's plasmon needs ε₁ near −3.5 and a small ε₂.", "From 0.67 eV to 3.33 eV, ε₁ is negative for one polarisation and positive for another, and that is the widest of several such stretches. But to count as hyperbolic it has to be larger in size than ε₂ in both, and no such range is 0.05 eV wide. Within that stretch it comes nearest at 1.80 eV, where ε is −2.1 + 13i along a, −9.8 + 30i along b and 7.6 + 24i along c."]}, "run_times": {"this_property": ["r²SCAN single point with independent-particle optics (4 atoms, 960 k-points, 480-point k-mesh for the optics, 85 bands, k·p interpolation between the k-points): 50 s on 4 vCPUs (AMD EPYC)."]}}